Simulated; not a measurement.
{"formula": "Nb2IrS6", "space_group": "C2/m", "property": "orbital make-up of the electronic states", "method": {"name": "r²SCAN+rVV10, with Löwdin's projections of the states", "program": "our DFT code", "known_error": "In our tests on 61 crystals, our DFT code and VASP agreed within 0.05 eV on a centre and 1 point on a share nine times in ten, but another choice of orbitals often changes a share by 10 to 60% of itself, and typically moves a centre by 0.1 eV, or by 0.3 for an early metal's d and 0.7 for a metal's p."}, "notes": ["Our DFT code projects the states on free atoms' orbitals, made orthogonal by Löwdin's method, and our own script averages over energy, so counts and shares are approximate.", "A shell's centre is the mean energy of the middle 80% of its filled states, over all its element's atoms, and its marks are the means around their 10% and 90% points. Its count includes its share of the bonds, so a formally empty shell has one too.", "Energies are from the Fermi level, and states are counted down to −12 eV, or −17 for Nb 4d and S 3p. A shell may have gaps between its marks, so its centre is a mean and needn't be a level. Weight in a distant band can pull a mark far out, and the centre too.", "Densities of states are of both spins, and are converged to about 5%, except beside narrow peaks and in dips. Those at the Fermi level are averaged over about 0.1 eV, so beside a steep edge they take in its tail.", "The rest of the states lies in shells that aren't named, such as most elements' outer s, or in no orbital, as between the atoms. Most metals' empty p shells aren't projected on, so their neighbours' counts and shares take in part of that weight.", "These states are calculated without spin–orbit coupling, which would split Ir 5d."], "values": {"filled_shells": {"Ir 5d": {"electrons_per_atom": 7.5, "centre_eV": -4.48, "lower_mark_eV": -6.7, "upper_mark_eV": -2.0}, "Nb 4d": {"electrons_per_atom": 3.9, "centre_eV": null, "lower_mark_eV": null, "upper_mark_eV": -1.4}, "S 3p": {"electrons_per_atom": 4.4, "centre_eV": -4.13, "lower_mark_eV": -6.6, "upper_mark_eV": -1.9}}, "states_at_the_fermi_level_per_eV_per_atom": 0.16, "mean_states_per_eV_per_atom_in_ranges_from_the_fermi_level": {"−1.5 to 0 eV": 0.18, "−0.3 to 0 eV": 0.17, "0 to 0.3 eV": 0.18, "0 to 1.5 eV": 0.79}, "shares_at_the_fermi_level_percent": {"Nb 4d": 61, "S 3p": 31, "Ir 5d": 3, "the rest": 4}, "states_at_the_fermi_level_per_eV_per_atom_of_its_element": {"Ir 5d": 0.049, "Nb 4d": 0.44, "S 3p": 0.074}}, "structure": {"cell": {"a": 12.264, "b": 3.412, "c": 9.659, "beta": 119.34}, "sites": [["Ir", "2a", 0, 0, 0], ["Nb", "4i", 0.3468, 0, 0.6946], ["S", "4i", -0.0076, 0, 0.2467], ["S", "4i", 0.3225, 0, 0.4139], ["S", "4i", 0.3446, 0, 0.9382]], "relaxed_in": "r²SCAN+rVV10", "starting_structure": "a calculated one from the Alexandria database"}, "ground_state": {"method": "r²SCAN+rVV10", "program": "our DFT code", "energy_above_hull_meV_per_atom": 71, "magnetic_order": "none"}, "notes_on_the_results": {"notes": ["Part of Nb 4d lies far down, among the s bands, which pull its lower mark down to −10.7 eV, and can pull its centre too, which comes out at −4.50 eV, so neither is given as a value.", "Within 1.5 eV of the Fermi level the density of states, per eV and atom and averaged over about 0.1 eV, is highest (1.41) at +0.65 eV. Within 1.5 eV of the Fermi level it is lowest (0.024) at −0.80 eV."]}, "run_times": {"this_property": ["Our DFT code, r²SCAN+rVV10 single point with density of states (9 atoms, 11×11×11 k-mesh, 21×21×21 k-mesh for the density of states): 89 s on 16 vCPUs (AMD EPYC)."]}}